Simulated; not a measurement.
{"formula": "Cu2AsTe4", "space_group": "P-42m", "property": "orbital make-up of the electronic states", "method": {"name": "r²SCAN+rVV10, with Löwdin's projections of the states", "program": "our DFT code", "known_error": "In our tests on 61 crystals, our DFT code and VASP agreed within 0.05 eV on a centre and 1 point on a share nine times in ten, but another choice of orbitals often changes a share by 10 to 60% of itself, and typically moves a centre by 0.1 eV, or by 0.3 for an early metal's d and 0.7 for a metal's p."}, "notes": ["Our DFT code projects the states on free atoms' orbitals, made orthogonal by Löwdin's method, and our own script averages over energy, so counts and shares are approximate.", "A shell's centre is the mean energy of the middle 80% of its filled states, over all its element's atoms, and its marks are the means around their 10% and 90% points. Its count includes its share of the bonds, so a formally empty shell has one too.", "Energies are from the Fermi level, and states are counted down to −12 eV, or −17 for As 4s, As 4p, Te 5s and Te 5p. A shell may have gaps between its marks, so its centre is a mean and needn't be a level. Weight in a distant band can pull a mark far out, and the centre too.", "Densities of states are of both spins, and are converged to about 5%, except beside narrow peaks and in dips. Those at the Fermi level are averaged over about 0.1 eV, so beside a steep edge they take in its tail.", "The rest of the states lies in shells that aren't named, such as most elements' outer s, or in no orbital, as between the atoms. Most metals' empty p shells aren't projected on, so their neighbours' counts and shares take in part of that weight.", "These states are calculated without spin–orbit coupling, which would split Te 5p."], "values": {"filled_shells": {"Cu 3d": {"electrons_per_atom": 9.7, "centre_eV": -2.82, "lower_mark_eV": -3.8, "upper_mark_eV": -1.5}, "As 4s": {"electrons_per_atom": 1.7, "centre_eV": -11.9, "lower_mark_eV": -13.8, "upper_mark_eV": -6.3}, "As 4p": {"electrons_per_atom": 3.1, "centre_eV": -4.68, "lower_mark_eV": -10.5, "upper_mark_eV": -1.9}, "Te 5s": {"electrons_per_atom": 1.9, "centre_eV": -11.28, "lower_mark_eV": -12.9, "upper_mark_eV": -6.7}, "Te 5p": {"electrons_per_atom": 4.3, "centre_eV": -2.89, "lower_mark_eV": -5.4, "upper_mark_eV": -0.5}}, "states_at_the_fermi_level_per_eV_per_atom": 0.57, "mean_states_per_eV_per_atom_in_ranges_from_the_fermi_level": {"−1.5 to 0 eV": 0.69, "−0.3 to 0 eV": 0.7, "0 to 0.3 eV": 0.5, "0 to 1.5 eV": 0.29}, "shares_at_the_fermi_level_percent": {"Te 5p": 73, "Cu 3d": 16, "As 4p": 4, "As 4s": 2, "Te 5s": 1, "the rest": 4}, "states_at_the_fermi_level_per_eV_per_atom_of_its_element": {"Cu 3d": 0.31, "As 4s": 0.074, "As 4p": 0.15, "Te 5s": 0.014, "Te 5p": 0.73}}, "structure": {"cell": {"a": 5.991, "c": 5.38}, "sites": [["Cu", "2e", 0.5, 0, 0], ["As", "1b", 0.5, 0.5, 0.5], ["Te", "4n", 0.2307, 0.2307, 0.2524]], "relaxed_in": "r²SCAN+rVV10", "starting_structure": "a calculated one from the Alexandria database"}, "ground_state": {"method": "r²SCAN+rVV10", "program": "our DFT code", "energy_above_hull_meV_per_atom": 81, "magnetic_order": "none"}, "notes_on_the_results": {"notes": ["Within 1.5 eV of the Fermi level the density of states, per eV and atom and averaged over about 0.1 eV, is highest (0.86) at −1.00 eV. It stays above half of that from −1.43 to +0.23 eV. Within 1.5 eV of the Fermi level it is lowest (0.023) at +1.30 eV."]}, "run_times": {"this_property": ["Our DFT code, r²SCAN+rVV10 single point with density of states (7 atoms, 252 k-points, 1,452-point k-mesh for the density of states): 32 s on 16 vCPUs (Intel Xeon)."]}}